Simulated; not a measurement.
{"formula": "MgIn2Sn", "space_group": "P4/mmm", "property": "relaxed structure and formation energy", "method": {"name": "r²SCAN", "program": "dft", "known_error": "On alloys and other crystals with few anions or none in our tests, it missed measured formation enthalpies by 0.05 eV per atom and volumes by 1.5% on average. Its competing phases and elements may have used any of our builds. Put on one zero, their energies agreed within 0.13 meV per atom in nine of ten, but about one magnetic run in fifty ended in another state."}, "notes": ["A learned potential took the relaxation's first steps, and DFT finished it. No distortion of lower symmetry was looked for, except any that an order of spins or orbitals brings, so the crystal may be unstable against one.", "The values with spin–orbit coupling rest on a further run, with no atom moved. All the others leave it out.", "The hull is built from a list of measured and predicted phases of these elements, in the same method. Most of those were relaxed by a learned potential and then loosely by DFT, which in a few left the potential's cell as it was.", "The states at the Fermi level are averaged over about 0.1 eV.", "The formation energy is relative to hcp Mg, tetragonal In and grey Sn.", "r²SCAN puts grey tin, the reference for Sn, about 0.1 eV per atom too far below white tin, the metal (against the real difference in Mehl et al., arXiv:2010.07168). So a metal's formation energy can be about 0.1 eV too high for each Sn atom, as our fit to measured intermetallics also finds, with a wide scatter. That changes its energy above the hull only where elemental Sn is a competing phase."], "values": {"formation_energy_eV_per_atom": -0.019, "energy_above_hull_meV_per_atom": 88, "cohesive_energy_eV_per_atom": 2.46, "band_gap_eV": 0.0, "states_at_fermi_level_per_eV_per_atom": 0.45, "unenhanced_sommerfeld_coefficient_mJ_per_K2_per_mol_of_atoms": 1.07, "density_g_per_cm3": 6.26, "volume_Å3_per_atom": 24.71, "magnetic_order": "none", "formation_energy_with_spin_orbit_eV_per_atom": -0.019, "band_gap_with_spin_orbit_eV": 0.0, "states_at_fermi_level_with_spin_orbit_per_eV_per_atom": 0.45, "dimensions_of_bonding": 3, "is_polar": false, "nearest_neighbours_Å": {"In–In": 3.17, "Mg–Sn": 3.17}, "neighbours": {"Mg": "4 Sn at 3.17 Å and 8 In at 3.33 Å [cuboctahedron]", "In": "4 In at 3.17 Å, 4 Mg at 3.33 Å and 4 Sn at 3.33 Å [cuboctahedron]", "Sn": "4 Mg at 3.17 Å and 8 In at 3.33 Å [cuboctahedron]"}, "lowest_mixture_of_other_formulas": [{"formula": "In", "space_group": "Cmce", "share_of_atoms": 0.5, "formation_energy_eV_per_atom": -0.019, "lies_below_the_elements_reference": true, "structure_is_by_analogy": true}, {"formula": "Mg2Sn", "space_group": "Fm-3m", "share_of_atoms": 0.375, "formation_energy_eV_per_atom": -0.26, "structure_is_from": "the Materials Project"}, {"formula": "Sn", "share_of_atoms": 0.125}], "energy_above_that_mixture_meV_per_atom": 88}, "structure": {"cell": {"a": 4.48, "c": 4.926}, "sites": [["Mg", "1a", 0, 0, 0], ["In", "2e", 0, 0.5, 0.5], ["Sn", "1c", 0.5, 0.5, 0]], "relaxed_in": "r²SCAN", "before_relaxation": {"source": "a calculated one from the Alexandria database", "space_group": "P4/mmm", "cell": {"a": 4.632, "c": 4.701}, "sites": [["Mg", "1a", 0, 0, 0], ["In", "2e", 0, 0.5, 0.5], ["Sn", "1c", 0.5, 0.5, 0]]}}, "notes_on_the_results": {"notes": ["Another structure of this formula, one from Alexandria in space group P4mm, lies 3 meV per atom above the crystal, which counts as a tie, and has nearly the same volume.", "No lower state came from starting with parallel or opposed spins."]}, "run_times": {"relaxation_and_ground_state": ["The learned potential PET-MAD, first guess at the structure, which DFT may not use (4 atoms): 10 s on 4 vCPUs (AMD EPYC).", "r²SCAN single point, 12 runs: from 5 s (4 atoms, 384 k-points, light settings) to 14 s (8 atoms, 192 k-points, spin-polarised, light settings) on 4 vCPUs (AMD EPYC), summing to 99 s.", "r²SCAN relaxation (4 atoms, 360 k-points, 9 steps): 13 s on 4 vCPUs (AMD EPYC).", "r²SCAN relaxation (4 atoms, 2,000 k-points, 7 steps): 14 s on 16 vCPUs (AMD EPYC).", "r²SCAN single point with band energies (4 atoms, 432 k-points, bands at 205 k-points): 13 s on 4 vCPUs (AMD EPYC).", "r²SCAN single point with density of states (4 atoms, 1,372 k-points): 15 s on 4 vCPUs (AMD EPYC).", "r²SCAN+SOC single point with density of states (4 atoms, 1,372 k-points): 13 s on 16 vCPUs (AMD EPYC).", "Together these used 17 vCPU-minutes."]}}